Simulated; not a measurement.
{"formula": "TmPdSn", "space_group": "P-62m", "property": "orbital make-up of the electronic states", "method": {"name": "r²SCAN, with Löwdin's projections of the states", "program": "our DFT code", "known_error": "In our tests on 61 crystals, our DFT code and VASP agreed within 0.05 eV on a centre and 1 point on a share nine times in ten, but another choice of orbitals often changes a share by 10 to 60% of itself, and typically moves a centre by 0.1 eV, or by 0.3 for an early metal's d and 0.7 for a metal's p."}, "notes": ["Our DFT code projects the states on free atoms' orbitals, made orthogonal by Löwdin's method, and our own script averages over energy, so counts and shares are approximate.", "A shell's centre is the mean energy of the middle 80% of its filled states, over all its element's atoms, and its marks are the means around their 10% and 90% points. Its count includes its share of the bonds, so a formally empty shell has one too.", "Energies are from the Fermi level, and states are counted down to −12 eV, or −17 for Tm 5d, Sn 5s and Sn 5p. A shell may have gaps between its marks, so its centre is a mean and needn't be a level. Weight in a distant band can pull a mark far out, and the centre too.", "Densities of states are of both spins, and are converged to about 5%, except beside narrow peaks and in dips. Those at the Fermi level are averaged over about 0.1 eV, so beside a steep edge they take in its tail.", "The rest of the states lies in shells that aren't named, such as most elements' outer s, or in no orbital, as between the atoms. Most metals' empty p shells aren't projected on, so their neighbours' counts and shares take in part of that weight.", "The d shell of Tm is wide enough to take in part of the neighbours' states, so its weight in the filled states and at the Fermi level can be too high.", "These states are calculated without spin–orbit coupling, which would split Sn 5p.", "The remaining notes are on the crystal's structure and ground state.", "Tm is calculated as trivalent, with its 4f electrons held in the core, so their moment and levels are left out. Its PAW file is pslibrary's, regenerated with an added f projector that was set by agreement with VASP.", "The ground state's values with spin–orbit coupling are our DFT code's without it, plus the changes that VASP finds in r²SCAN, since our DFT code can't add it with our PAW files that hold 4f electrons in the core."], "caution": "The crystal's structure or ground state is in some doubt; see the notes after the results.", "values": {"filled_shells": {"Tm 5d": {"electrons_per_atom": 2.1, "centre_eV": -2.55, "lower_mark_eV": -6.5, "upper_mark_eV": -0.4}, "Pd 4d": {"electrons_per_atom": 9.3, "centre_eV": -3.64, "lower_mark_eV": -4.7, "upper_mark_eV": -2.4}, "Sn 5s": {"electrons_per_atom": 1.3, "centre_eV": -7.87, "lower_mark_eV": -9.6, "upper_mark_eV": -2.9}, "Sn 5p": {"electrons_per_atom": 2.9, "centre_eV": -2.94, "lower_mark_eV": -5.7, "upper_mark_eV": -0.6}}, "states_at_the_fermi_level_per_eV_per_atom": 0.33, "mean_states_per_eV_per_atom_in_ranges_from_the_fermi_level": {"−1.5 to 0 eV": 0.5, "−0.3 to 0 eV": 0.44, "0 to 0.3 eV": 0.29, "0 to 1.5 eV": 0.41}, "shares_at_the_fermi_level_percent": {"Tm 5d": 39, "Sn 5p": 27, "Pd 4d": 13, "Sn 5s": 3, "the rest": 18}, "states_at_the_fermi_level_per_eV_per_atom_of_its_element": {"Tm 5d": 0.39, "Pd 4d": 0.13, "Sn 5s": 0.034, "Sn 5p": 0.27}}, "structure": {"cell": {"a": 7.438, "c": 3.946}, "sites": [["Tm", "3f", 0.406, 0, 0], ["Pd", "1a", 0, 0, 0], ["Pd", "2d", "1/3", "2/3", 0.5], ["Sn", "3g", 0.7403, 0, 0.5]], "relaxed_in": "r²SCAN", "starting_structure": "a calculated one from the Materials Project"}, "ground_state": {"method": "r²SCAN", "program": "our DFT code", "energy_above_hull_meV_per_atom": 0, "magnetic_order_without_4f_moments": "none"}, "notes_on_the_results": {"notes": ["Within 1.5 eV of the Fermi level the density of states, per eV and atom and averaged over about 0.1 eV, is highest (0.68) at +1.20 eV. Within 1.5 eV of the Fermi level it is lowest (0.24) at +0.70 eV.", "The remaining notes are on the crystal's structure and ground state.", "Learned potentials relaxed some other structures of this formula and put them higher, and DFT didn't calculate them, so one may still be lower."]}, "run_times": {"this_property": ["Our DFT code, r²SCAN single point with density of states (9 atoms, 324 k-points, 1,700-point k-mesh for the density of states): 29 s on 16 vCPUs (AMD EPYC)."]}}